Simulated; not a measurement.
{"formula": "Gd3Au3Bi4", "space_group": "I-43d", "property": "a calculation that gave no result", "of": {"calculation": "the electrons' response", "settings": {"functional": "hse06"}}, "method": {"name": "the electrons' response in HSE06, for the crystal as relaxed in r²SCAN+rVV10", "program": "dft"}, "notes": ["The remaining notes are on the crystal's structure and ground state.", "The ground state's band edges weren't searched for again with spin–orbit coupling, so its gap with that may be too wide. The ground state's two gaps alone don't show whether spin–orbit coupling has inverted the bands.", "Without spin–orbit coupling, the gap in r²SCAN+rVV10 of a compound of Pb, Bi or Po can be far wider than the real one, as it is in PbTe and Bi₂Te₃.", "With spin–orbit coupling a gap in r²SCAN+rVV10 is usually too narrow, unless the bands are inverted, so it needn't be nearer the real one than the gap without.", "r²SCAN+rVV10 can choose the wrong magnetic order, or give one to a crystal that really has none."], "structure": {"cell": {"a": 10.1}, "sites": [["Gd", "12a", 0.375, 0, 0.25], ["Au", "12b", 0.875, 0, 0.25], ["Bi", "16c", 0.0901, 0.0901, 0.0901]], "relaxed_in": "r²SCAN+rVV10", "starting_structure": "a calculated one from the Open Quantum Materials Database"}, "ground_state": {"method": "r²SCAN+rVV10", "program": "dft", "energy_above_hull_meV_per_atom": 0, "magnetic_order": "antiferromagnetic"}, "notes_on_the_results": {"notes": ["This cell's response would need more memory than we allow."]}, "run_times": {"this_calculation": ["HSE06 single point (40 atoms, 3×3×3 k-mesh, spin-polarised): 12 min on 16 vCPUs (Intel Xeon).", "HSE06 DFPT permittivity and Born charges with their ground state, out of memory (40 atoms, 3×3×3 k-mesh, spin-polarised): 12 h on 32 vCPUs (Intel Xeon).", "Together these used 398 vCPU-hours."]}}